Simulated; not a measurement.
{"formula": "AmS", "space_group": "Fm-3m", "property": "orbital make-up of the electronic states", "method": {"name": "r²SCAN, with Löwdin's projections of the states", "program": "our DFT code", "known_error": "In our tests on 61 crystals, our DFT code and VASP agreed within 0.05 eV on a centre and 1 point on a share nine times in ten, but another choice of orbitals often changes a share by 10 to 60% of itself, and typically moves a centre by 0.1 eV, or by 0.3 for an early metal's d and 0.7 for a metal's p."}, "notes": ["Our DFT code projects the states on free atoms' orbitals, made orthogonal by Löwdin's method, and our own script averages over energy, so counts and shares are approximate.", "A shell's centre is the mean energy of the middle 80% of its filled states, over all its element's atoms, and its marks are the means around their 10% and 90% points. Its count includes its share of the bonds, so a formally empty shell has one too.", "Energies are from the Fermi level, and states are counted down to −12 eV, or −17 for Am 6d and S 3p. A shell may have gaps between its marks, so its centre is a mean and needn't be a level. Weight in a distant band can pull a mark far out, and the centre too.", "In reality the 5f states of Am are much changed by spin–orbit coupling and by correlation, which are left out, so their figures are only a rough guide.", "Densities of states are of both spins, and are converged to about 5%, except beside narrow peaks and in dips. Those at the Fermi level are averaged over about 0.1 eV, so beside a steep edge they take in its tail.", "The rest of the states lies in shells that aren't named, such as most elements' outer s, or in no orbital, as between the atoms. Most metals' empty p shells aren't projected on, so their neighbours' counts and shares take in part of that weight.", "The d shell of Am is wide enough to take in part of the neighbours' states, so its weight in the filled states and at the Fermi level can be too high.", "The remaining notes are on the crystal's structure and ground state.", "Nearly all the compounds of Am from which the hull is built are copies of like elements' compounds, so a missing competing phase is likelier than usual.", "A partly filled 5f shell has several states in r²SCAN, and a calculation can end in one that is up to 0.1 eV per atom above the lowest, with another gap and another ranking of the magnetic orders. In our tests, r²SCAN's volumes for metals with moments on americium ran from 4 to 15% too large. In our tests against measurement, r²SCAN bound trivalent americium too weakly, by about 0.8 eV for each Am atom, and tetravalent by 0.4. So it can make americium divalent where it really isn't.", "The ground state's moments on americium are the spins alone, without the orbital moments that spin–orbit coupling brings. In trivalent americium, the usual kind, the orbital moment cancels the spin, so americium may really have no moment.", "DFT can miss strong correlation in the 5f bands of americium, so the real states at the Fermi level may be quite different.", "r²SCAN can give a metal moments that are too large, or that the real one lacks, and can choose the wrong order."], "values": {"filled_shells": {"Am 6d": {"electrons_per_atom": 1.7, "centre_eV": null, "lower_mark_eV": null, "upper_mark_eV": -0.8}, "Am 5f": {"electrons_per_atom": 6.8, "centre_eV": -0.7, "lower_mark_eV": -1.2, "upper_mark_eV": -0.4}, "S 3p": {"electrons_per_atom": 4.4, "centre_eV": -4.3, "lower_mark_eV": -5.4, "upper_mark_eV": -3.6}}, "states_at_the_fermi_level_per_eV_per_atom": 0.33, "mean_states_per_eV_per_atom_in_ranges_from_the_fermi_level": {"−1.5 to 0 eV": 2.33, "−0.3 to 0 eV": 0.56, "0 to 0.3 eV": 0.24, "0 to 1.5 eV": 0.34}, "shares_at_the_fermi_level_percent": {"Am 5f": 62, "Am 6d": 25, "S 3p": 11, "the rest": 2}, "states_at_the_fermi_level_per_eV_per_atom_of_its_element": {"Am 6d": 0.17, "Am 5f": 0.41, "S 3p": 0.072}}, "structure": {"cell": {"a": 5.788}, "sites": [["Am", "4a", 0, 0, 0], ["S", "4b", 0.5, 0.5, 0.5]], "relaxed_in": "r²SCAN", "starting_structure": "a guess, made by putting other elements into another crystal's structure, with its cell estimated from like compounds, by learned potentials and a fit to DFT's volumes"}, "ground_state": {"method": "r²SCAN", "program": "our DFT code", "energy_above_hull_meV_per_atom": 0, "magnetic_order": "ferromagnetic"}, "notes_on_the_results": {"notes": ["Part of Am 6d lies far down, among the s bands, which pull its lower mark down to −13.8 eV, and can pull its centre too, which comes out at −5.01 eV, so neither is given as a value.", "Within 1.5 eV of the Fermi level the density of states, per eV and atom and averaged over about 0.1 eV, is highest (6.11) at −0.70 eV. It stays above half of that from −0.97 to −0.43 eV. Unaveraged, it is under 0.002, as in a gap or a very light band, from about −3.18 to −1.48 eV.", "The remaining notes are on the crystal's structure and ground state.", "Spin–orbit coupling takes the ground state's density of states at the Fermi level from 0.33 to 0.42 per eV per atom."]}, "run_times": {"this_property": ["Our DFT code, r²SCAN single point with density of states (2 atoms, 11×11×11 k-mesh, 20×20×20 k-mesh for the density of states, spin-polarised): 18 s on 4 vCPUs (Intel Xeon)."]}}